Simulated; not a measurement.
{"formula": "Cd2TeSe", "space_group": "I-42d", "property": "point defect", "of": {"defect": "Li on Cd's site"}, "method": {"name": "DD-RSH-CAM supercell at one k-point, with the atoms held where r²SCAN+rVV10 left them after a search in PBEsol, and corrected for its size", "program": "VASP 6.6.1, with our DFT code for the band gap and the permittivities, and pydefect 0.10.1 for the correction", "known_error": "Four deep acceptors' levels were 0.4 to 1.2 eV deeper than measured."}, "notes": ["Charges from +1 to −1 were calculated, in a supercell of 48 atoms whose images lie 11.8 Å apart. There, at one mean-value k-point, away from Γ, VASP relaxed eight defect structures with PBEsol, and then, with r²SCAN+rVV10, the best at each charge that the defect held. A relaxation stops, often at its first step in the second functional, once it is predicted to gain under 4 meV more in the first or 8 meV in the second, and that gain is counted. One that runs out of steps may have up to 50 meV left. The size correction (after Kumagai and Oba) uses a static permittivity of 10.3.", "Only the nearest neighbours are listed, so longer bonds may be left out.", "A shallow level's depth isn't the hybrid's own, since the model takes its mass and permittivity from the study in r²SCAN.", "The remaining notes are on the crystal's structure and ground state.", "Without spin–orbit coupling, a narrow gap in r²SCAN+rVV10 of a compound of Sb, Te, Hg or Tl can be too wide as well as too narrow.", "With spin–orbit coupling a gap in r²SCAN+rVV10 is usually too narrow, so it needn't be nearer the real one than the gap without."], "caution": "Some of these results are doubtful; see the notes after them.", "values": {"host_band_gap_eV": 1.88, "stable_charges": [0, -1], "transition_levels": [{"charges": "0/-1", "above_valence_band_eV": 0.05, "below_conduction_band_eV": 1.83, "kind": "shallow acceptor"}]}, "structure": {"cell": {"a": 6.308, "c": 12.609}, "sites": [["Cd", "8d", 0.2721, 0.25, 0.125], ["Te", "4a", 0, 0, 0], ["Se", "4b", 0, 0, 0.5]], "relaxed_in": "r²SCAN+rVV10", "starting_structure": "a calculated one from the Alexandria database"}, "ground_state": {"method": "r²SCAN+rVV10", "program": "our DFT code", "energy_above_hull_meV_per_atom": 7, "magnetic_order": "none"}, "notes_on_the_results": {"notes": ["VASP then ran DD-RSH-CAM on three of the defect's structures and on the perfect cell, with the atoms held. Those are the states that were stable in r²SCAN or might become so, and the hybrid hasn't tested any other charge. The valence-band top is the perfect cell's highest level, moved by r²SCAN's step from its k-point to the true top, and the gap of 1.9 eV is DD-RSH-CAM's by our DFT code. These values leave out spin–orbit coupling, which narrows the ground state's gap by 0.19 eV. DD-RSH-CAM's share of exact exchange falls from 100% at short range to 14% at long range, which is the inverse of the crystal's electronic permittivity, and is half way between at 0.4 Å.", "As the Fermi level rises through the gap, the defect's charge goes from 0 to −1. (0/−1) is shallow: no deeper state of its hole was found, and a hydrogen-like model with a calculated band mass of 0.41 free-electron masses binds it by roughly 0.052 eV. No positive state was found to be stable in the gap (though the crossing (+1/−1) lies only 0.02 eV inside the valence band).", "Counting from the valence-band top, the study from r²SCAN+rVV10's energies, in HSE06's gap of 1.5 eV, has (0/−1) shallow, about 0.052 eV from the valence-band top by a hydrogen-like model.", "At a charge of −1, it has 2 Se at 2.53 Å and 2 Te at 2.75 Å, where Cd had 2 Se at 2.65 Å and 2 Te at 2.81 Å.", "In DD-RSH-CAM some of the charge is in a band at a charge of 0, so that state is left out.", "These further numbers aren't settled. A state at a charge of 0 isn't counted, since some of the charge is in a band. If it is counted, then by DD-RSH-CAM's own states, at +1, 0 and −1, (0/−1) lies 0.29 eV above the valence-band top. The energy of so spread a hole depends on the cell. At its one k-point, the perfect crystal's highest filled level lies 0.14 eV below the valence-band top, and the hole gains up to 0.22 eV by exchange with itself."]}, "run_times": {"this_property": ["Our DFT code, r²SCAN DFPT permittivity and Born charges with their ground state (8 atoms, 5×5×5 k-mesh, 7×7×7 k-mesh for the density and further k-points of its own for the field's response): 1.8 min on 16 vCPUs (AMD EPYC).", "Our DFT code, RPA@r²SCAN dielectric matrix at one q-point with its ground state (8 atoms, 4 k-points, 1,046 empty bands, 150 eV screening cutoff): 41 s on 16 vCPUs (Intel Xeon).", "Our DFT code, DD-RSH-CAM single point (8 atoms, 75 k-points): 79 s on 16 vCPUs (Intel Xeon).", "Our DFT code, r²SCAN single point, 2 runs (8 atoms): 8 s (36 k-points) and 12 s (147 k-points) on 4 vCPUs (AMD EPYC).", "Our DFT code, r²SCAN single point with band energies, 3 runs (8 atoms): from 8 s (75 k-points, bands at 4 k-points) to 13 s (36 k-points, bands at 39 k-points) on 4 vCPUs (AMD EPYC), summing to 30 s.", "Our DFT code, HSE06 single point (8 atoms, 75 k-points): 37 s on 16 vCPUs (AMD EPYC).", "Our DFT code, r²SCAN DFPT Γ-point phonons, permittivity and Born charges with their ground state (8 atoms, 5×5×5 k-mesh, 7×7×7 k-mesh for the density and further k-points of its own for the field's response): 2.1 min on 16 vCPUs (AMD EPYC).", "pydefect, finite-size charge corrections, 9 runs: 2 to 3 s each on 4 vCPUs, summing to 22 s.", "Its runs, timed or not, include those on the perfect crystal, and the semilocal search for the defect's structures."]}}